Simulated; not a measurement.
{"material": "amorphous Ta₀.₇Pr₀.₃O₂.₂ on GaN", "family": "amorphous insulators on GaN and silicon carbide", "design": {"channel": "GaN", "host": "Ta", "guest": "Pr", "share": 0.3, "nitrogen": 0}, "what": "one cell of amorphous Ta₀.₇Pr₀.₃O₂.₂", "formula": "Pr9Ta21O66", "method": "Quenched from the melt with the learned potential PET-MAD, which also gave the vibrations, and relaxed with its cell in r²SCAN (our DFT code). The gap with vibrations is from one snapshot, so its difference from the gap at rest is noisy. A gap is at Γ. It passes over one filled level for every 20 anions, and up to as many empty ones that are spread over fewer than ten atoms. The optical permittivity is from r²SCAN in VASP.", "check_against_measurements": {"summary": "Barriers for holes were compared with 18 photoemission values from three groups, mostly of simple oxides on GaN. A change of insulator within one group's values was 0.63 eV off, against 1.03 eV for predicting no change, but among the metal oxides alone it was hardly better than predicting no change. Barriers for electrons failed the same check (1.6 eV off, no better than no change), and oxynitrides, the interface's own dipole and the other properties are unchecked.", "properties": {"barrier for holes": {"bar": "missed, with an error in a change of 0.63 eV, where 0.5 was allowed and predicting no change gives 1.03", "least_change_taken_as_resolved": "0.65 eV"}}, "failed": {"barrier for electrons": "an error in a change of 1.63 eV, against a bar of 0.50 and 1.60 for predicting no change"}}, "known_limit": "Against 12 measured cases on GaN and SiC, ten of this method's conduction edges were within about 0.8 eV, as often high as low. MgO's was about 3 eV too low, and that of an oxide of Al and Ti 1.5 eV too high. So a change in the barrier for electrons between insulators was no better than predicting none. Where our DFT code holds a lanthanide's 4f shell in the core, it uses pslibrary's PAW files with an added f projector. That projector was set by agreement with VASP, so a repeat in VASP isn't wholly independent.", "caveats": ["The learned potential treated Pr as La. DFT has Pr with its 4f shell in the core, so the edges leave out any 4f levels.", "By our own rule, a cell is partly crystallised if its cations' strongest Bragg peak is over half a perfect crystal's. Glassy ones have 0.15 to 0.4 of it, and some lie between.", "The hybrid's gaps of these glasses can miss those of real films by about 2 eV either way. Silica's is 9.9 eV against a measured 8.9 (Afanas'ev and Stesmans, 2000), and MgO's barriers on GaN are 2.3 eV for holes and 0.1 for electrons, against a measured 1.2 and 2.8 (Supardan and colleagues, 2019)."], "quench_ps": 13.8, "partly_crystallised": false, "density_g_cm3": 7.079, "optical_permittivity_zz": 3.982, "gap_ev": {"r2scan": 4.208, "hse06": 5.297, "dielectric_dependent_pbe0": 6.077, "dielectric_dependent_pbe0_with_vibrations": 5.867}, "cations": {"Pr": {"anions_around": 7.333, "median_bond_angstrom": 2.474}, "Ta": {"anions_around": 5.619, "median_bond_angstrom": 1.97}}, "largest_force_left_ev_angstrom": 0.019, "structure_from_learned_potential": {"lattice_angstrom": [[11.287, 0.0, 0.0], [0.0, 11.287, 0.0], [0.0, 0.0, 11.287]], "sites_fractional": [["O", 0.8526, 0.7893, 0.0593], ["Ta", 0.0818, 0.5259, 0.6086], ["O", 0.2047, 0.548, 0.1056], ["O", 0.8235, 0.0239, 0.5727], ["Ta", 0.6571, 0.3142, 0.6294], ["Ta", 0.7777, 0.7543, 0.2637], ["O", 0.9123, 0.8214, 0.5308], ["O", 0.7085, 0.4225, 0.769], ["O", 0.1758, 0.2412, 0.1568], ["O", 0.4985, 0.2992, 0.6681], ["Ta", 0.656, 0.0422, 0.9479], ["O", 0.2684, 0.124, 0.3412], ["Ta", 0.9029, 0.73, 0.6688], ["O", 0.6856, 0.0996, 0.109], ["O", 0.413, 0.6854, 0.0294], ["Pr", 0.425, 0.1433, 0.4928], ["Ta", 0.1066, 0.5631, 0.9425], ["O", 0.2453, 0.4901, 0.6646], ["Ta", 0.735, 0.2012, 0.3855], ["O", 0.7095, 0.6416, 0.1416], ["O", 0.6403, 0.8628, 0.2213], ["Pr", 0.2767, 0.8583, 0.0263], ["O", 0.3344, 0.768, 0.6326], ["O", 0.3288, 0.9464, 0.485], ["O", 0.2652, 0.5446, 0.892], ["O", 0.8755, 0.1215, 0.3525], ["O", 0.7602, 0.2105, 0.727], ["O", 0.8328, 0.9983, 0.9311], ["O", 0.0413, 0.3429, 0.6415], ["O", 0.0289, 0.1199, 0.5136], ["Pr", 0.116, 0.6094, 0.2984], ["O", 0.7969, 0.3122, 0.5041], ["O", 0.7766, 0.4458, 0.02], ["O", 0.4816, 0.3231, 0.3916], ["O", 0.2479, 0.7749, 0.2776], ["O", 0.6487, 0.4784, 0.5684], ["O", 0.0433, 0.5152, 0.7968], ["O", 0.0582, 0.3851, 0.9812], ["O", 0.7181, 0.324, 0.2774], ["Ta", 0.2992, 0.1312, 0.1662], ["Pr", 0.3917, 0.2344, 0.8341], ["Pr", 0.8173, 0.5053, 0.4192], ["O", 0.587, 0.1881, 0.9171], ["O", 0.0703, 0.9471, 0.9705], ["O", 0.8563, 0.8985, 0.3181], ["Ta", 0.7882, 0.6248, 0.999], ["O", 0.1942, 0.6214, 0.4983], ["Ta", 0.565, 0.0025, 0.1953], ["Ta", 0.3032, 0.9325, 0.6795], ["O", 0.9532, 0.5676, 0.0472], ["O", 0.4067, 0.0607, 0.6894], ["O", 0.9198, 0.8906, 0.7561], ["O", 0.4599, 0.1839, 0.1633], ["O", 0.4017, 0.9666, 0.229], ["O", 0.0896, 0.9252, 0.3994], ["Ta", 0.1174, 0.1822, 0.651], ["Pr", 0.6027, 0.3183, 0.0905], ["O", 0.1894, 0.2189, 0.8044], ["O", 0.2389, 0.2344, 0.5548], ["O", 0.1885, 0.99, 0.1801], ["Pr", 0.1003, 0.2661, 0.3672], ["O", 0.1584, 0.0093, 0.6732], ["O", 0.8939, 0.2396, 0.039], ["O", 0.7251, 0.7044, 0.6639], ["O", 0.4287, 0.5744, 0.4553], ["O", 0.4467, 0.4008, 0.9672], ["Pr", 0.0825, 0.1498, 0.9721], ["O", 0.7066, 0.682, 0.3857], ["O", 0.898, 0.5584, 0.6192], ["O", 0.9682, 0.3953, 0.2484], ["O", 0.0653, 0.6928, 0.6671], ["O", 0.09, 0.7303, 0.9508], ["O", 0.6304, 0.1782, 0.5265], ["Ta", 0.64, 0.5748, 0.7186], ["O", 0.8786, 0.6993, 0.8541], ["Ta", 0.3391, 0.6103, 0.5948], ["O", 0.3079, 0.8878, 0.8349], ["Ta", 0.9341, 0.9732, 0.4449], ["O", 0.4771, 0.5872, 0.7033], ["O", 0.6722, 0.9989, 0.7802], ["O", 0.4537, 0.4816, 0.1846], ["O", 0.2479, 0.424, 0.335], ["Ta", 0.8273, 0.0479, 0.7343], ["Ta", 0.9279, 0.3905, 0.0904], ["Ta", 0.4066, 0.4531, 0.3414], ["Ta", 0.9426, 0.8526, 0.9308], ["O", 0.6112, 0.0868, 0.3338], ["Pr", 0.9054, 0.3532, 0.7967], ["O", 0.6631, 0.6153, 0.8876], ["O", 0.9158, 0.6566, 0.2886], ["O", 0.0325, 0.4761, 0.4535], ["O", 0.5361, 0.9542, 0.0165], ["Ta", 0.2453, 0.928, 0.3368], ["O", 0.2943, 0.0935, 0.9997], ["Ta", 0.3619, 0.5352, 0.0337], ["O", 0.9689, 0.1437, 0.774]]}, "structure_after_r2scan": {"lattice_angstrom": [[11.174, -0.072, 0.046], [-0.072, 11.172, -0.053], [0.046, -0.053, 11.509]], "sites_fractional": [["O", 0.8539, 0.7868, 0.0615], ["Ta", 0.0785, 0.5196, 0.6113], ["O", 0.2062, 0.5514, 0.1092], ["O", 0.8186, 0.0179, 0.5757], ["Ta", 0.662, 0.3171, 0.6229], ["Ta", 0.7766, 0.7489, 0.2622], ["O", 0.9291, 0.8244, 0.5373], ["O", 0.7117, 0.4256, 0.764], ["O", 0.1654, 0.2287, 0.1571], ["O", 0.5005, 0.3046, 0.6627], ["Ta", 0.6521, 0.0422, 0.9504], ["O", 0.2686, 0.1254, 0.3386], ["Ta", 0.9113, 0.7348, 0.6735], ["O", 0.6844, 0.1036, 0.1064], ["O", 0.4113, 0.6928, 0.0309], ["Pr", 0.4216, 0.1496, 0.4904], ["Ta", 0.1069, 0.5626, 0.9405], ["O", 0.2426, 0.4928, 0.6713], ["Ta", 0.7341, 0.203, 0.3785], ["O", 0.708, 0.6359, 0.1397], ["O", 0.6476, 0.864, 0.2151], ["Pr", 0.2732, 0.8593, 0.012], ["O", 0.3325, 0.7704, 0.6282], ["O", 0.3295, 0.9501, 0.4846], ["O", 0.2673, 0.5443, 0.8967], ["O", 0.8772, 0.1227, 0.3525], ["O", 0.7589, 0.2111, 0.72], ["O", 0.8269, 0.9942, 0.9363], ["O", 0.035, 0.3442, 0.653], ["O", 0.0211, 0.1254, 0.5195], ["Pr", 0.1164, 0.5937, 0.3032], ["O", 0.7965, 0.3144, 0.4967], ["O", 0.7766, 0.4415, 0.014], ["O", 0.485, 0.3245, 0.3849], ["O", 0.2464, 0.7613, 0.3021], ["O", 0.6543, 0.4842, 0.5689], ["O", 0.0338, 0.5142, 0.8026], ["O", 0.0649, 0.3856, 0.9858], ["O", 0.7209, 0.3249, 0.27], ["Ta", 0.2941, 0.1239, 0.1665], ["Pr", 0.3988, 0.2416, 0.8283], ["Pr", 0.8206, 0.5081, 0.4234], ["O", 0.5855, 0.1905, 0.9185], ["O", 0.0697, 0.9518, 0.9721], ["O", 0.8521, 0.8923, 0.3295], ["Ta", 0.7863, 0.6231, 0.998], ["O", 0.1887, 0.6134, 0.5027], ["Ta", 0.565, 0.0012, 0.1943], ["Ta", 0.3024, 0.9379, 0.6734], ["O", 0.9526, 0.5651, 0.047], ["O", 0.4061, 0.0698, 0.6825], ["O", 0.9205, 0.8951, 0.76], ["O", 0.4581, 0.1767, 0.1634], ["O", 0.4061, 0.9585, 0.24], ["O", 0.09, 0.9407, 0.3907], ["Ta", 0.1154, 0.1869, 0.6509], ["Pr", 0.5976, 0.3177, 0.0917], ["O", 0.1947, 0.2199, 0.7997], ["O", 0.2334, 0.2414, 0.5504], ["O", 0.1991, 0.9734, 0.1779], ["Pr", 0.0973, 0.2595, 0.3664], ["O", 0.1551, 0.0113, 0.6674], ["O", 0.8951, 0.2418, 0.0238], ["O", 0.7307, 0.7096, 0.6691], ["O", 0.4271, 0.5733, 0.4572], ["O", 0.4434, 0.3992, 0.9711], ["Pr", 0.0908, 0.1556, 0.9652], ["O", 0.6995, 0.676, 0.3789], ["O", 0.9015, 0.5652, 0.6107], ["O", 0.9739, 0.3927, 0.2453], ["O", 0.0712, 0.6905, 0.6778], ["O", 0.0933, 0.7319, 0.9519], ["O", 0.6293, 0.1806, 0.5198], ["Ta", 0.6415, 0.5794, 0.7195], ["O", 0.8796, 0.7021, 0.857], ["Ta", 0.3378, 0.6103, 0.5953], ["O", 0.3084, 0.8971, 0.826], ["Ta", 0.9346, 0.9737, 0.448], ["O", 0.4777, 0.5919, 0.7011], ["O", 0.6694, 0.9984, 0.7849], ["O", 0.4566, 0.486, 0.1844], ["O", 0.2499, 0.4184, 0.3323], ["Ta", 0.8236, 0.0469, 0.7324], ["Ta", 0.93, 0.39, 0.0905], ["Ta", 0.4092, 0.4555, 0.3394], ["Ta", 0.9392, 0.8564, 0.9342], ["O", 0.6109, 0.0858, 0.3312], ["Pr", 0.8974, 0.3468, 0.8134], ["O", 0.6614, 0.6164, 0.8874], ["O", 0.9163, 0.6521, 0.2887], ["O", 0.0334, 0.4599, 0.4565], ["O", 0.5309, 0.9528, 0.0188], ["Ta", 0.2514, 0.9208, 0.3385], ["O", 0.2938, 0.0935, 1.0], ["Ta", 0.3629, 0.5394, 0.0386], ["O", 0.9667, 0.1437, 0.7782]]}, "run_times": ["r²SCAN and HSE06 on the channel's crystal in our DFT code (4 atoms): 11 s on 16 vCPUs (Intel Xeon).", "melt, quench and vibrations of the glass with PET-MAD, 6 runs (96 atoms): 1,158 to 1,336 s each on 4 vCPUs (Intel Xeon).", "r²SCAN relaxation of the glass in our DFT code, 6 runs (96 atoms): 269 to 815 s each on 16 vCPUs (Intel Xeon).", "levels of the glass in our DFT code, once with HSE06 and twice with dielectric-dependent PBE0, 6 runs (96 atoms): 263 to 403 s each on 16 vCPUs (Intel Xeon).", "melt and quench of the insulator on the channel with PET-MAD, 10 runs (273 atoms): 866 to 1,313 s each on 16 vCPUs (AMD EPYC, Intel Xeon).", "r²SCAN relaxation of the stack in our DFT code, 10 runs (363 atoms): 395 to 1,153 s each on 16 vCPUs (Intel Xeon)."]}